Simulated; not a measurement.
{"formula": "In0.75Rh0.25N", "space_group": "P6_3mc", "property": "random alloy", "of": {"alloy": "In1-xRhxN", "x": 0.25}, "method": {"name": "r²SCAN on a special quasirandom cell of 64 atoms, at 0 K and without the entropy of mixing", "program": "The DFT code, and icet 4.0 for the arrangement", "known_error": "We have no test on such alloys, and in our tests on eight alloys of two metals, the mixing energy missed the measured or fitted one by 17 meV per atom on average, and by 48 in Cu–Au."}, "notes": ["Spin–orbit coupling is left out, though it is strong on Rh, and can change or remove the moments, and with them the order and any gap.", "The distances are means over each shared site's 4 nearest atoms.", "The formation energy is relative to tetragonal In, fcc Rh and N₂ molecules."], "caution": "Some of these results are doubtful; see the notes after them.", "values": {"mixing_energy_meV_per_atom": 182.5, "interaction_parameter_eV_per_shared_site": 1.947, "formation_energy_eV_per_atom": 0.232, "net_spin_moment_μB_per_atom": 0.01, "density_g_per_cm3": 7.08, "volume_Å3_per_atom": 14.76, "volume_above_vegards_law_percent": 0.9, "mean_nearest_neighbour_distances_Å": {"In–N": 2.18, "Rh–N": 2.02}}, "structure": {"cell": {"a": 3.473, "c": 5.657}, "sites": [[{"In": 0.75, "Rh": 0.25}, "2b", "1/3", "2/3", 0], ["N", "2b", "1/3", "2/3", 0.3761]], "relaxed_in": "r²SCAN", "starting_structure": "one between the relaxed InN and RhN, both begun in the structure of InN, which is a measured one from the Crystallography Open Database"}, "ground_state": {"method": "r²SCAN", "program": "dft", "energy_above_hull_meV_per_atom": 436}, "notes_on_the_results": {"notes": ["The cell has no gap in r²SCAN, so HSE06 wasn't run.", "By a learned potential, RhN would distort in this structure and gain 62 meV per atom. Its energy and volume leave that out, while the alloy's cell was free to distort, so the mixing energy may be too low, and the departure from Vegard's law may be the distortion's.", "Among measured and predicted phases the hull is of solid N2 (Pa-3) and RhIn3 (P4_2/mnm), and lies 254 meV per atom below the end members in this structure, from which the mixing energy is taken.", "The mixing energy takes the end members on the cell's own k-points, and would be 182.5 meV per atom with them on their usual meshes. In our tests on small cells of metals, the k-points left errors of up to 4 meV per atom in the mixing energy.", "Neither end member was found to have moments, and the cell was started with parallel spins on Rh. Another cell, which was started without spin, gave a mixing energy of 182.7 meV per atom, at x = 0.25. No other start was tried, so a lower state may exist.", "The structure is the supercell's average, in InN's symmetry, and the atoms lie up to 0.46 Å from its sites. A learned potential took the relaxation's first steps, and DFT finished it."]}, "run_times": {"this_property": ["r²SCAN single point, 3 runs (4 atoms): from 3 s (600 k-points, light settings) to 5 s (196 k-points, spin-polarised) on 4 vCPUs (AMD EPYC), summing to 12 s.", "r²SCAN relaxation (4 atoms, 847 k-points, 5 steps): 7 s on 4 vCPUs (AMD EPYC).", "r²SCAN relaxation (4 atoms, 4,332 k-points, 3 steps): 8 s on 16 vCPUs (AMD EPYC).", "r²SCAN single point with band energies, 2 runs (4 atoms, 847 k-points): 3 s (bands at 3 k-points) and 6 s (bands at 300 k-points) on 4 vCPUs (AMD EPYC).", "The learned potential PET-MAD, first guess at the structure, which DFT may not use (4 atoms): 13 s on 4 vCPUs (AMD EPYC).", "r²SCAN single point, 11 runs: from 5 s (4 atoms, 726 k-points, light settings) to 17 s (8 atoms, 432 k-points, spin-polarised, light settings) on 4 vCPUs (AMD EPYC), summing to 1.7 min.", "r²SCAN single point, 5 runs: from 8 s (8 atoms, 432 k-points, spin-polarised, light settings) to 7.2 min (64 atoms, 120 k-points, spin-polarised) on 16 vCPUs (AMD EPYC), summing to 11 min.", "r²SCAN relaxation, 3 runs (4 atoms): from 7 s (405 k-points, 4 steps) to 14 s (882 k-points, 10 steps) on 4 vCPUs (AMD EPYC), summing to 30 s.", "r²SCAN relaxation, 3 runs: from 14 s (4 atoms, 5,292 k-points, 7 steps) to 6.4 min (64 atoms, 4×4×4 k-mesh, spin-polarised, 3 steps) on 16 vCPUs (AMD EPYC), summing to 10 min.", "r²SCAN single point with band energies (4 atoms, 1,183 k-points, bands at 348 k-points): 12 s on 4 vCPUs (AMD EPYC).", "The learned potential PET-OMat, relaxations of the shaken end members, with the choice of their supercell (64 atoms): 84 s on 4 vCPUs (AMD EPYC).", "icet and the learned potential PET-OMat, search for a special quasirandom structure, and its relaxation to start DFT from (64 atoms): 41 s on 4 vCPUs (AMD EPYC).", "r²SCAN relaxation, unconverged, 4 runs (64 atoms, 4×4×4 k-mesh, 6 steps): from 5.6 min to 15 min (spin-polarised) on 16 vCPUs (AMD EPYC), summing to 39 min.", "Together these used 16 vCPU-hours.", "Its runs, timed or not, include those on its pure end members."]}}